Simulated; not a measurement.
{"formula": "Mg2P2O7", "space_group": "C2/m", "property": "point defect", "of": {"defect": "Cu on Mg's site"}, "method": {"name": "HSE06 supercell at one k-point, with the atoms held where r²SCAN left them after a search in PBEsol, and corrected for its size, with a higher spin's energy counted from its closed shell's by a second code", "program": "VASP 6.6.1, with our DFT code for the band gap and the permittivities, our DFT code for the energy of a higher spin against its closed shell, and pydefect 0.10.1 for the correction", "known_error": "Twelve levels of V to Ni in five semiconductors, none an oxide or halide, lay 0.2 eV too near the valence band on average and up to 0.75. None of those checks against measurement had a state whose energy was counted from its closed shell's by a second code, as one is here."}, "notes": ["Charges from +1 to −3 were calculated, in a supercell of 88 atoms whose images lie 9.8 Å apart. There, at one mean-value k-point, away from Γ, VASP relaxed 16 defect structures with PBEsol, and then, with r²SCAN, the best at each charge that the defect held. A relaxation stops, often at its first step in the second functional, once it is predicted to gain under 4 meV more in the first or 8 meV in the second, and that gain is counted. One that runs out of steps may have up to 50 meV left. The size correction (after Kumagai and Oba) uses a static permittivity of 6.1 to 11.6 by axis.", "Where Cu has a partly filled d or f shell, its levels are less sure, since its structures and spins come from semilocal functionals, and a hybrid too can misplace such a shell.", "The remaining notes are on the crystal's structure and ground state.", "The gap in r²SCAN is typically 20 to 30% too narrow, by our tests."], "caution": "Some of these results are doubtful; see the notes after them.", "values": {"host_band_gap_eV": 7.5, "stable_charges": [1, 0, -1], "transition_levels": [{"charges": "+1/0", "above_valence_band_eV": 0.23, "below_conduction_band_eV": 7.26}, {"charges": "0/-1", "above_valence_band_eV": 4.09, "below_conduction_band_eV": 3.4}]}, "structure": {"cell": {"a": 6.462, "b": 8.288, "c": 4.507, "beta": 103.66}, "sites": [["Mg", "4g", 0, 0.3121, 0], ["P", "4i", 0.2198, 0, 0.4065], ["O", "2c", 0, 0, 0.5], ["O", "4i", 0.3811, 0, 0.7131], ["O", "8j", 0.2264, 0.1524, 0.2203]], "relaxed_in": "r²SCAN", "starting_structure": "a calculated one from the Materials Project"}, "ground_state": {"method": "r²SCAN", "program": "our DFT code", "energy_above_hull_meV_per_atom": 0, "magnetic_order": "none"}, "notes_on_the_results": {"notes": ["VASP then ran HSE06 on three of the defect's structures and on the perfect cell, with the atoms held. Those are the states that were stable in r²SCAN or might become so, with any other spin that lay lowest in PBEsol but that neither of the two could hold, and the hybrid hasn't tested any other charge. The valence-band top is the perfect cell's highest level, moved by r²SCAN's step from its k-point to the true top, and the gap of 7.5 eV is HSE06's by our DFT code.", "As the Fermi level rises through the gap, the defect's charge goes from +1 to 0, then −1. (+1/0) lies 0.23 eV above the valence-band top and 7.26 eV below the conduction-band bottom. (0/−1) lies 4.09 eV above the valence-band top and 3.40 eV below the conduction-band bottom.", "At a charge of −1, it has 4 O at 2.07 to 2.19 Å, where Mg had 6 O at 2.05 to 2.24 Å (of which 2 O are now 2.71 to 2.76 Å away). At a charge of 0, with one unpaired electron and 81% of the atoms' spin on one Cu, it has 4 O at 1.97 to 2.01 Å, where Mg had 6 O at 2.05 to 2.24 Å (of which 2 O are now 2.55 Å away). At a charge of +1, with two unpaired electrons and 55% of the atoms' spin on one Cu, it has 6 O at 2.00 to 2.13 Å, where Mg had 6 O at 2.05 to 2.24 Å.", "Where a closed shell's last filled and first empty orbitals lay close in energy and were at least partly localised, our DFT code relaxed it in r²SCAN both without spin and as a triplet. For the charge of +1, where they lay 0.31 eV apart, the triplet was then relaxed in VASP too, and there it lies 0.29 eV lower than the closed shell, and so takes its place. Our DFT code then ran HSE06 on both spins, each held at its own structure in r²SCAN. The higher spin's energy is VASP's for the closed shell plus our DFT code's difference, and its atoms' spins are our DFT code's, by Hirshfeld's partition. In HSE06 the triplet at +1 is 0.38 eV lower than the closed shell, and takes its place. No state with opposed spins and no net moment was sought.", "Each charge's spin was chosen at a k-point that splits degenerate levels, and in PBEsol unless another came close there or a triplet was run as above, so a higher one may be the true one. Only the nearest neighbours are listed, so longer bonds may be left out.", "In the study in r²SCAN, the last hole at a charge of +1 is bound hardly more deeply, if at all, than one that traps itself in the perfect crystal, which gains 0.99 eV with its self-interaction avoided. So it may belong or pass to the host, and that charge may not be stable. HSE06 often makes so wide a gap too narrow, by a few tenths of an eV or, in the widest, by over 2 eV, so levels may lie further from one edge or both than is given, and one just inside the true gap may be missed.", "Another form of this crystal is 4 meV per atom lower, so this one may be unstable to a distortion that this supercell can't hold."]}, "run_times": {"this_property": ["Our DFT code, r²SCAN single point (11 atoms, 80 k-points): 5 s on 4 vCPUs (AMD EPYC).", "Our DFT code, HSE06 single point with band energies (11 atoms, 48 k-points, bands at 2 k-points): 16 s on 16 vCPUs (AMD EPYC).", "Our DFT code, r²SCAN single point with band energies (11 atoms, 192 k-points, bands at 4 k-points): 6 s on 4 vCPUs (AMD EPYC).", "Our DFT code, r²SCAN DFPT Γ-point phonons, permittivity and Born charges with their ground state (11 atoms, 80 k-points, further k-points of its own for the field's response): 13 s on 16 vCPUs (AMD EPYC).", "pydefect, finite-size charge corrections, 20 runs: 2 to 4 s each on 4 vCPUs, summing to 54 s.", "Our DFT code, r²SCAN relaxation of a supercell's atoms, to compare its spins, 2 runs (88 atoms, 1 k-point): 6.2 min (3 steps) and 17 min (spin-polarised, 11 steps) on 4 vCPUs (Intel Xeon).", "Our DFT code, HSE06 single point of a supercell, to compare its spins, 2 runs (88 atoms, 1 k-point): 2.9 min and 5.9 min (spin-polarised) on 4 vCPUs (Intel Xeon).", "Its runs, timed or not, include those on the perfect crystal, and the semilocal search for the defect's structures."]}}